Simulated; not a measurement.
{"formula": "Cu2ZrTeSe2", "space_group": "C2/m", "property": "elastic stiffness", "method": {"name": "r²SCAN, from the stresses under strains of about 1% with the atoms relaxed, at 0 K", "program": "dft", "known_error": "In our tests of r²SCAN on semiconductors and insulators without moments, the bulk modulus was typically 6% from the measured one (167 crystals), and the shear modulus 4%, mostly too high (57). The strained cells have tetrahedra with Blöchl's correction."}, "notes": ["The constants are the independent ones, in Voigt's notation, with x along a and y in the plane of a and b.", "The first three moduli are a polycrystal's, as Hill's means of Reuss's and Voigt's bounds, and they give the sound speeds and the Debye temperature. The hydrostatic bulk modulus is a single crystal's, in the limit of zero pressure. The minimum conductivity is Cahill's estimate of what vibrations alone would carry in the same solid fully disordered, at high temperature, and isn't the crystal's.", "An elastically stable crystal can still have unstable vibrations.", "The values leave out spin–orbit coupling.", "The remaining notes are on the crystal's structure and ground state.", "r²SCAN puts Cu's and Ag's filled d levels too high, so such a compound's gap is typically 0.6 to 1.1 eV too narrow, and can close."], "structure": {"cell": {"a": 19.488, "b": 3.943, "c": 6.998, "beta": 96.8}, "sites": [["Cu", "4i", 0.0449, 0, 0.157], ["Cu", "4i", 0.2867, 0, 0.5646], ["Zr", "4i", 0.3506, 0, 0.9504], ["Te", "4i", 0.4189, 0, 0.6216], ["Se", "4i", 0.0852, 0, 0.846], ["Se", "4i", 0.2468, 0, 0.2198]], "relaxed_in": "r²SCAN", "starting_structure": "a calculated one from the Open Quantum Materials Database"}, "values": {"bulk_modulus_GPa": 55.0, "shear_modulus_GPa": 26.2, "young_modulus_GPa": 67.9, "poisson_ratio": 0.29, "elastically_stable": true, "elastic_constants_GPa": {"C11": 107, "C12": 33.3, "C13": 33.6, "C22": 111, "C23": 35.6, "C33": 85.0, "C44": 18.7, "C55": 30.9, "C66": 20.2, "C15": 9.1, "C25": 8.1, "C35": 8.3, "C46": 2.0}, "density_g_per_cm3": 6.27, "hydrostatic_bulk_modulus_GPa": 53.4, "bulk_modulus_bounds_GPa": [53.4, 56.5], "shear_modulus_bounds_GPa": [25.1, 27.3], "universal_anisotropy_index": 0.51, "bulk_over_shear_modulus": 2.1, "young_moduli_along_x_y_z_GPa": [89.1, 92.0, 67.6], "linear_compressibilities_along_x_y_z_per_TPa": [5.72, 5.14, 7.86], "longitudinal_sound_speed_km_per_s": 3.79, "transverse_sound_speed_km_per_s": 2.05, "mean_sound_speed_km_per_s": 2.28, "debye_temperature_K": 242, "minimum_lattice_thermal_conductivity_W_per_m_K": 0.55}, "ground_state": {"method": "r²SCAN", "program": "dft", "energy_above_hull_meV_per_atom": 40, "magnetic_order": "none"}, "run_times": {"this_property": ["r²SCAN relaxation in a fixed cell for the elastic constants, 9 runs (12 atoms, 1,568 k-points): from 66 s (6 steps) to 3.0 min (7 steps) on 16 vCPUs (Intel Xeon), summing to 16 min.", "r²SCAN single point for the elastic constants (12 atoms, 1,568 k-points): 1.8 min on 16 vCPUs (Intel Xeon).", "Together these used 4.8 vCPU-hours."]}}